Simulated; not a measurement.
{"formula": "Ga2AsP", "space_group": "P-4m2", "property": "Seebeck coefficient against doping and temperature", "of": {"carriers": "holes"}, "method": {"name": "Boltzmann equation at a constant relaxation time, on r²SCAN's bands with spin–orbit coupling", "program": "The DFT code and BoltzTraP2 26.3.1"}, "notes": ["BoltzTraP2 interpolated the bands from 407 k-points that symmetry leaves distinct, and misses further points near the edges by about 1 meV.", "Each mass is that of one parabolic band with as many holes and the same conductivity or Seebeck coefficient.", "The values without an axis are for grains of all orientations side by side.", "While one sign of carrier conducts, the coefficient depends on how the relaxation time changes with energy, and not on its length. The second set of values has scattering in proportion to the density of states, which in doped crystals missed measurements by more, nearly always falling short, and sometimes had the wrong sign.", "Doping only moves the Fermi level in the static crystal's bands, which is crude at 10²¹ per cm³. Phonon drag and polarons are left out, and whether the crystal can be so doped or so heated isn't calculated.", "The remaining notes are on the crystal's structure and ground state.", "The gap in r²SCAN is typically 20 to 30% too narrow, by our tests."], "caution": "Some of these results are doubtful; see the notes after them.", "values": {"net_doping_per_cm3": [1e+18, 1e+19, 1e+20, 1e+21], "seebeck_coefficient_microvolt_per_K": {"300 K": [454, 265, 116, 40], "600 K": [578, 382, 204, 77], "900 K": [649, 452, 263, 110]}, "seebeck_coefficient_with_scattering_by_density_of_states_microvolt_per_K": {"300 K": [342, 172, 59, 22], "600 K": [477, 285, 126, 43], "900 K": [554, 358, 181, 64]}, "seebeck_coefficient_by_axis_microvolt_per_K": {"a": {"300 K": [452, 264, 116, 40], "600 K": [576, 381, 203, 77], "900 K": [648, 451, 262, 110]}, "c": {"300 K": [459, 268, 117, 40], "600 K": [580, 384, 205, 78], "900 K": [651, 454, 265, 110]}}, "conductivity_over_relaxation_time_1e18_per_ohm_m_s": {"300 K": [0.063, 0.62, 5.9, 57], "600 K": [0.06, 0.59, 5.8, 56], "900 K": [0.058, 0.58, 5.7, 56]}, "conductivity_over_relaxation_time_by_axis_1e18_per_ohm_m_s": {"a": {"300 K": [0.065, 0.64, 6.1, 58], "600 K": [0.061, 0.61, 5.9, 57], "900 K": [0.059, 0.59, 5.8, 56]}, "c": {"300 K": [0.058, 0.58, 5.7, 56], "600 K": [0.057, 0.57, 5.6, 55], "900 K": [0.056, 0.56, 5.6, 54]}}, "undoped_seebeck_coefficient_microvolt_per_K": {"900 K": -210}, "undoped_seebeck_coefficient_with_scattering_by_density_of_states_microvolt_per_K": {"900 K": -183}, "undoped_seebeck_coefficient_by_axis_microvolt_per_K": {"a": {"900 K": -194}, "c": {"900 K": -244}}, "undoped_conductivity_over_relaxation_time_1e18_per_ohm_m_s": {"900 K": 0.0009}, "undoped_conductivity_over_relaxation_time_by_axis_1e18_per_ohm_m_s": {"a": {"900 K": 0.0009}, "c": {"900 K": 0.00092}}, "undoped_carriers_of_each_sign_per_cm3": {"900 K": 6400000000000000.0}, "fermi_level_below_the_valence_band_top_eV": {"300 K": [-0.06, 0.01, 0.11, 0.35], "600 K": [-0.19, -0.07, 0.08, 0.34], "900 K": [-0.35, -0.17, 0.03, 0.33]}, "conductivity_mass_in_electron_masses": {"300 K": [0.45, 0.45, 0.47, 0.49], "600 K": [0.47, 0.47, 0.48, 0.5], "900 K": [0.49, 0.49, 0.49, 0.51]}, "seebeck_mass_in_electron_masses": {"300 K": [0.74, 0.77, 0.93, 1.3], "600 K": [0.96, 0.97, 1.1, 1.3], "900 K": [1.1, 1.1, 1.2, 1.4]}, "highest_power_factor_over_relaxation_time_1e10_W_per_m_K2_s": {"300 K": 10, "600 K": 35, "900 K": 67}, "doping_at_that_power_factor_per_cm3": {"300 K": 5e+20, "600 K": 7e+20, "900 K": 9e+20}, "seebeck_coefficient_at_that_power_factor_microvolt_per_K": {"300 K": 58, "600 K": 97, "900 K": 114}, "with_a_coefficient_of_at_least_100_microvolt_per_K": {"highest_power_factor_over_relaxation_time_1e10_W_per_m_K2_s": {"300 K": 8.4, "600 K": 35}, "doping_at_that_power_factor_per_cm3": {"300 K": 1e+20, "600 K": 6e+20}, "seebeck_coefficient_at_that_power_factor_microvolt_per_K": {"300 K": 101, "600 K": 101}}, "gap_of_these_bands_eV": 1.48}, "structure": {"cell": {"a": 3.929, "c": 5.559}, "sites": [["Ga", "2g", 0, 0.5, 0.2585], ["As", "1a", 0, 0, 0], ["P", "1c", 0.5, 0.5, 0.5]], "relaxed_in": "r²SCAN", "starting_structure": "an ordered model of a disordered alloy, made by putting other elements into a structure from the Materials Project or the Crystallography Open Database and relaxing it with the learned potential PET-OMat"}, "ground_state": {"method": "r²SCAN", "program": "dft", "energy_above_hull_meV_per_atom": 8, "magnetic_order": "none"}, "notes_on_the_results": {"notes": ["The bands have a gap of 1.48 eV, against a gap of 1.55 eV without spin–orbit coupling.", "Within 0.3 eV of their top, the valence bands have maxima at Γ (one valley), at Γ (one valley, 0.03 eV lower) and at Γ (one valley, 0.23 eV lower).", "The undoped values hang on the gap, and the coefficient above all on the assumption that electrons and holes have the same relaxation time. At 900 K they hold only for a perfect crystal, since a real one's defects can outnumber so few carriers. At 300 and 600 K the gap is too wide for the sums to give them.", "The highest power factor is sought among the dopings of 10¹⁷ to 10²¹ per cm³ that give the coefficient the carriers' own sign, and leave the Fermi level within 0.5 eV of the gap. At 300 and 600 K its coefficient is under 100 μV/K in size, so the carriers' own conduction of heat would leave a poor thermoelectric."], "on_the_method": {"known_error": "In our only tests with gaps over 1 eV in r²SCAN, on three oxides and TiCoSb, whose gaps reach 2.2 eV, it fell short of all 14 measured coefficients, typically by a third."}}, "run_times": {"this_property": ["r²SCAN+SOC single point with band energies, 2 runs (4 atoms, 96 k-points): 12 s (bands at 18 k-points) and 16 s (bands at 60 k-points) on 4 vCPUs (Intel Xeon).", "r²SCAN+SOC single point with band energies, 2 runs (4 atoms, 96 k-points): 14 s (bands at 162 k-points) and 17 s (bands at 203 k-points) on 16 vCPUs (AMD EPYC).", "BoltzTraP2, band interpolation and Boltzmann transport (4 atoms, 14 bands, 407 irreducible k-points): 32 s on 4 vCPUs (AMD EPYC).", "BoltzTraP2, band interpolation and search for valleys (4 atoms, 14 bands, 407 irreducible k-points): 34 s on 4 vCPUs (AMD EPYC).", "Together these used 15 vCPU-minutes."]}}